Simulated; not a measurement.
{"formula": "Y6PtSb2", "space_group": "P-62m", "property": "a calculation that gave no result", "of": {"calculation": "magnetocrystalline anisotropy", "settings": {"functional": "r2SCAN", "self-consistent": false}}, "method": {"name": "magnetocrystalline anisotropy, for the crystal as relaxed in r²SCAN+rVV10", "program": "dft"}, "notes": ["The remaining notes are on the crystal's structure and ground state.", "r²SCAN+rVV10 can give a metal moments that are too large, or that the real one lacks, and can choose the wrong order."], "structure": {"cell": {"a": 8.286, "c": 4.128}, "sites": [["Y", "3f", 0.4034, 0, 0], ["Y", "3g", 0.7568, 0, 0.5], ["Pt", "1a", 0, 0, 0], ["Sb", "2d", "1/3", "2/3", 0.5]], "relaxed_in": "r²SCAN+rVV10", "starting_structure": "a calculated one from the Alexandria database"}, "ground_state": {"method": "r²SCAN+rVV10", "program": "dft", "energy_above_hull_meV_per_atom": 12, "magnetic_order": "ferromagnetic"}, "notes_on_the_results": {"notes": ["The anisotropy is not settled, since the spins' response to spin–orbit coupling could not be solved."]}, "run_times": {"this_calculation": ["r²SCAN single point with force-theorem magnetic anisotropy, stopped by an error (9 atoms, 225 k-points, spin-polarised): 58 s on 16 vCPUs (AMD EPYC)."]}}